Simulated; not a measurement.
{"formula": "AgV3O8", "space_group": "P2_1/m", "property": "Seebeck coefficient against doping and temperature", "of": {"carriers": "electrons"}, "method": {"name": "Boltzmann equation at a constant relaxation time, on HSE06's bands with spin–orbit coupling, as our own script fitted them to its levels and r²SCAN's", "program": "The DFT code and BoltzTraP2 26.3.1", "known_error": "In our tests on 16 doped crystals with gaps under 1 eV in r²SCAN, it missed 66 measured coefficients by 20 μV/K in the median, and nine in ten by under 70. Our checks add no k-points between the lines that a note describes, so a value can occasionally be off by several times what they show, above all where many bands cross near an edge, as in a supercell."}, "notes": ["Each mass is that of one parabolic band with as many electrons and the same conductivity or Seebeck coefficient.", "While one sign of carrier conducts, the coefficient depends on how the relaxation time changes with energy, and not on its length. The second set of values has scattering in proportion to the density of states, which in doped crystals missed measurements by more, nearly always falling short, and sometimes had the wrong sign.", "The highest power factor is sought among the dopings of 10¹⁷ to 10²¹ per cm³ that give the coefficient the carriers' own sign, and leave the Fermi level within 0.5 eV of the gap.", "Doping only moves the Fermi level in the static crystal's bands, which is crude at 10²¹ per cm³. Phonon drag and polarons are left out, and whether the crystal can be so doped or so heated isn't calculated.", "The remaining notes are on the crystal's structure and ground state.", "r²SCAN puts Cu's and Ag's filled d levels too high, so such a compound's gap is typically 0.8 to 1.5 eV too narrow, and can close."], "caution": "Some of these results are doubtful; see the notes after them.", "values": {"net_doping_per_cm3": [1e+18, 1e+19, 1e+20, 1e+21], "seebeck_coefficient_microvolt_per_K": {"300 K": [-686, -488, -290, -102], "600 K": [-740, -542, -343, -142], "900 K": [-763, -565, -366, -163]}, "seebeck_coefficient_with_scattering_by_density_of_states_microvolt_per_K": {"300 K": [-679, -480, -284, -113], "600 K": [-757, -559, -361, -169], "900 K": [-788, -589, -391, -190]}, "seebeck_coefficient_by_axis_microvolt_per_K": {"best conducting": {"300 K": [-689, -491, -293, -103], "600 K": [-742, -544, -345, -144], "900 K": [-765, -566, -368, -164]}, "second": {"300 K": [-620, -421, -224, -39], "600 K": [-667, -468, -269, null], "900 K": [null, null, null, null]}, "third": {"300 K": [null, null, null, null], "600 K": [null, null, null, null], "900 K": [null, null, null, null]}}, "conductivity_over_relaxation_time_1e18_per_ohm_m_s": {"300 K": [0.011, 0.11, 1.1, 10], "600 K": [0.01, 0.1, 1.0, 9.6], "900 K": [0.0095, 0.095, 0.95, 9.1]}, "conductivity_over_relaxation_time_by_axis_1e18_per_ohm_m_s": {"best conducting": {"300 K": [0.031, 0.31, 3.1, 30], "600 K": [0.029, 0.29, 2.9, 28], "900 K": [0.028, 0.28, 2.8, 27]}, "second": {"300 K": [0.0014, 0.014, 0.13, 0.68], "600 K": [0.00075, 0.0075, 0.071, null], "900 K": [null, null, null, null]}, "third": {"300 K": [null, null, null, null], "600 K": [null, null, null, null], "900 K": [null, null, null, null]}}, "undoped_seebeck_coefficient_microvolt_per_K": {"900 K": -821}, "undoped_seebeck_coefficient_with_scattering_by_density_of_states_microvolt_per_K": {"900 K": -1152}, "undoped_seebeck_coefficient_by_axis_microvolt_per_K": {"best conducting": {"900 K": -1173}, "second": {"900 K": 1237}, "third": {"900 K": 597}}, "undoped_conductivity_over_relaxation_time_1e18_per_ohm_m_s": {"900 K": 4.9e-05}, "undoped_conductivity_over_relaxation_time_by_axis_1e18_per_ohm_m_s": {"best conducting": {"900 K": 0.00012}, "second": {"900 K": 1.6e-05}, "third": {"900 K": 7.3e-06}}, "undoped_carriers_of_each_sign_per_cm3": {"900 K": 4300000000000000.0}, "fermi_level_above_the_conduction_band_bottom_eV": {"300 K": [-0.15, -0.09, -0.03, 0.06], "600 K": [-0.34, -0.22, -0.1, 0.05], "900 K": [-0.55, -0.37, -0.19, 0.02]}, "conductivity_mass_in_electron_masses": {"300 K": [2.6, 2.6, 2.6, 2.8], "600 K": [2.8, 2.8, 2.8, 2.9], "900 K": [3.0, 3.0, 3.0, 3.1]}, "seebeck_mass_in_electron_masses": {"300 K": [4.4, 4.4, 4.4, 3.7], "600 K": [3.4, 3.4, 3.3, 2.8], "900 K": [2.7, 2.7, 2.7, 2.3]}, "highest_power_factor_over_relaxation_time_1e10_W_per_m_K2_s": {"300 K": 13, "600 K": 21, "900 K": 25}, "doping_at_that_power_factor_per_cm3": {"300 K": 4e+20, "600 K": 6e+20, "900 K": 8e+20}, "seebeck_coefficient_at_that_power_factor_microvolt_per_K": {"300 K": -168, "600 K": -183, "900 K": -187}, "gap_of_these_bands_eV": 2.04}, "structure": {"cell": {"a": 7.245, "b": 3.559, "c": 12.131, "beta": 107.24}, "sites": [["Ag", "2e", 0.1879, 0.25, 0.184], ["V", "2e", 0.6839, 0.25, 0.042], ["V", "2e", 0.7395, 0.25, 0.3078], ["V", "2e", 0.8819, 0.25, 0.5766], ["O", "2e", 0.0456, 0.25, 0.4293], ["O", "2e", 0.1772, 0.25, 0.6742], ["O", "2e", 0.3983, 0.25, 0.9592], ["O", "2e", 0.524, 0.25, 0.2218], ["O", "2e", 0.6914, 0.25, 0.4484], ["O", "2e", 0.7823, 0.25, 0.6794], ["O", "2e", 0.8024, 0.25, 0.9473], ["O", "2e", 0.855, 0.25, 0.1752]], "relaxed_in": "r²SCAN", "starting_structure": "a calculated one from the Materials Project"}, "ground_state": {"method": "r²SCAN", "program": "dft", "energy_above_hull_meV_per_atom": 0, "magnetic_order": "none"}, "notes_on_the_results": {"notes": ["The bands are r²SCAN's, corrected by a fit to HSE06's own levels at 38 k-points. Near the edges the fit misses a point that is left out of it by about 1 meV, on average.", "The bands have a gap of 2.04 eV, against a gap of 0.92 eV in r²SCAN with spin–orbit coupling.", "Within 0.3 eV of their bottom, the conduction bands have minima at the zone-boundary point k = (0, 0, 0.5) (one valley) and at the zone-boundary point k = (0.5, 0, −0.5) (one valley, 0.05 eV higher). Here k is in the reciprocal axes of the conventional cell. Valleys with a barrier of under 15 meV between them count as one. Where two bands cross, the interpolation can make the crossing look like a valley.", "The sums count the calculated bands' states within 1.2 eV of the band edges, with BoltzTraP2's limit on the Fermi function's argument (fd._FD_XMAX) set to 60. For the second set, our script finds the mean squared velocity at each energy in bins of 0.005 meV, on up to eight randomly shifted k-meshes.", "BoltzTraP2 interpolated the bands from 574 k-points that symmetry leaves distinct, and misses further points near the edges by about 1 meV. The crystal's lattice planes lie up to 11.6 Å apart, so each k-point near a band edge was put on a line of 16 across the zone, at right angles to those planes. As a check, the sums were repeated with lines of half as many, and with a Fourier series that is smoother from one line to the next, each time with other random shifts. That changes the given tables of Seebeck coefficients and conductivities by 3% or less, with a coefficient's size taken as at least 86 μV/K and at most 500. The values along an axis are null wherever it conducts under 2% as well as the best, since the fit's errors of a few meV can exceed the bands' own dispersion along it.", "The undoped values hang on the gap, and the coefficient above all on the assumption that electrons and holes have the same relaxation time. At 900 K they hold only for a perfect crystal, since a real one's defects can outnumber so few carriers. At 300 and 600 K so few carriers cross the gap that they aren't given.", "The values without an axis are for grains of all orientations side by side. In so low a symmetry the axes are the conductivity's principal ones, which are found anew at each doping and temperature. It can conduct under 5% as well along the second and along the third as it does at best, so the coefficient there is of little use."]}, "run_times": {"this_property": ["r²SCAN+SOC single point with band energies, 5 runs (24 atoms, 60 k-points): from 20 s to 38 s (both of those: bands at 8 k-points) on 16 vCPUs, summing to 2.5 min.", "Gaussian-process model of a hybrid's correction to the bands, 3 runs: 1 to 2 s each on 4 vCPUs (Intel Xeon), summing to 5 s.", "HSE06+SOC single point with band energies, 5 runs (24 atoms, 18 k-points, bands at 6 k-points, light settings): 62 s to 2.5 min each on 32 vCPUs, summing to 11 min.", "r²SCAN+SOC single point with band energies, 7 runs (24 atoms, 60 k-points): from 49 s (bands at 65 k-points) to 4.3 min (bands at 66 k-points) on 16 vCPUs (Intel Xeon), summing to 15 min.", "BoltzTraP2, band interpolation and Boltzmann transport, 3 runs (24 atoms, 12 bands): from 13 s (294 irreducible k-points) to 24 s (574 irreducible k-points) on 4 vCPUs (AMD EPYC), summing to 61 s.", "BoltzTraP2, band interpolation and search for valleys (24 atoms, 12 bands, 122 irreducible k-points): 3 s on 4 vCPUs (AMD EPYC).", "Together these used 10 vCPU-hours."]}}